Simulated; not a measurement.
{"formula": "Mn2ZnN", "space_group": "C2/m", "property": "altermagnetism and spin splitting", "method": {"name": "r²SCAN", "program": "dft", "known_error": "Its classing of a given order agreed with a second analysis for all 137 antiferromagnets in our tests, so it is as sure as the calculated order and structure."}, "notes": ["The remaining notes are on the crystal's structure and ground state.", "r²SCAN can give a metal moments that are too large, or that the real one lacks, and can choose the wrong order.", "r²SCAN's large moments on Mn made several metals' volumes over 5% too large in our tests."], "caution": "The crystal's structure or ground state is in some doubt; see the notes after the results.", "structure": {"cell": {"a": 4.843, "b": 2.997, "c": 6.767, "beta": 104.31}, "sites": [["Mn", "4i", 0.2275, 0, 0.6761], ["Zn", "2a", 0, 0, 0], ["N", "2d", 0, 0.5, 0.5]], "relaxed_in": "r²SCAN", "starting_structure": "a calculated one from the Alexandria database"}, "values": {"is_altermagnet": false, "largest_spin_moment_within_a_sphere_μB": 3.13}, "ground_state": {"method": "r²SCAN", "program": "dft", "energy_above_hull_meV_per_atom": 24, "magnetic_order": "antiferromagnetic"}, "notes_on_the_results": {"notes": ["In the calculated order, spins are opposed in all of the Mn–Mn pairs at 2.82 Å and in all at 2.85 Å. The real crystal's pattern can be another.", "It isn't an altermagnet, since a translation takes one spin's atoms to the other's, which makes the two spins' bands the same at every k-point. None of the orders that were searched is one.", "The remaining notes are on the crystal's structure and ground state.", "The crystal's relaxation began in space group R-3m with 4 atoms in the primitive cell, and didn't keep that symmetry.", "Another structure of this formula, one from OQMD in space group Cmcm, lies 7 meV per atom below the crystal."]}}